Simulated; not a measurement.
{"formula": "HfNbFeSi2", "space_group": "C2/m", "property": "plasma frequency and Fermi velocity", "method": {"name": "r²SCAN", "program": "The DFT code and BoltzTraP2 26.3.1", "known_error": "In our tests on 28 metals, its plasma frequencies missed the measured ones by 13% in the median and were mostly too high, most of all in the magnets Fe and FeSn, at 1.7 and 2.6 times the measured."}, "notes": ["BoltzTraP2 interpolated the bands from 8365 irreducible k-points. The sums over the Fermi surface are at 300 K, without spin–orbit coupling, averaged over magnetic domains. The plasma frequency is Drude's, unscreened. All electrons are taken to have one mean free path λ, which isn't calculated. Correlations that make electrons heavier are left out.", "These are the figures of the magnetic order that is given, and can change much with that order.", "The remaining notes are on the crystal's structure and ground state.", "r²SCAN puts the magnetic metals Cr, Fe and Co too low in energy beside many of their compounds, so one that has been made can seem unstable, most of all where that element is among its competing phases.", "r²SCAN can give a metal moments that are too large, or that the real one lacks, and can choose the wrong order."], "caution": "The crystal's structure or ground state is in some doubt; see the notes after the results.", "values": {"plasma_frequency_eV": 1.91, "rms_fermi_velocity_1e5_m_per_s": 1.85, "resistivity_times_mean_free_path_1e-16_ohm_m2": 26.8, "lowest_plasma_frequency_eV": 1.58, "highest_plasma_frequency_eV": 2.13, "resistivity_times_mean_free_path_along_best_axis_1e-16_ohm_m2": 22.3, "resistivity_times_mean_free_path_along_worst_axis_1e-16_ohm_m2": 38.0}, "structure": {"cell": {"a": 9.553, "b": 3.873, "c": 9.234, "beta": 118.99}, "sites": [["Hf", "4i", 0.0022, 0, 0.1766], ["Nb", "4i", 0.1859, 0, 0.5946], ["Fe", "4i", 0.2787, 0, 0.1293], ["Si", "4i", 0.3514, 0, 0.9236], ["Si", "4i", 0.4836, 0, 0.6196]], "relaxed_in": "r²SCAN", "starting_structure": "a calculated one from the Open Quantum Materials Database"}, "ground_state": {"method": "r²SCAN", "program": "dft", "energy_above_hull_meV_per_atom": 60, "magnetic_order": "antiferromagnetic"}, "notes_on_the_results": {"notes": ["The plasma frequency is 2.13 eV at 9° from a, 1.99 along b and 1.58 at 9° from the normal to the ab plane, with a root mean square of 1.91. On their own k-mesh, these sums have 0.61 states per eV and atom at the Fermi level.", "The resistivity times λ is 22.3 × 10⁻¹⁶ Ω m² at 9° from a, 24.6 along b and 38.0 at 9° from the normal to the ab plane, with a harmonic mean of 26.8.", "The remaining notes are on the crystal's structure and ground state.", "In its magnetic order, a distortion shifts atoms by up to 0.01 Å, which is averaged out in the structure that is given."]}, "run_times": {"this_property": ["r²SCAN single point with band energies, 31 runs (20 atoms, 350 k-points, spin-polarised): from 98 s (bands at 136 k-points) to 2.7 min (bands at 320 k-points) on 16 vCPUs (AMD EPYC), summing to 70 min.", "BoltzTraP2, band interpolation and Boltzmann transport, 4 runs (20 atoms, 16 bands): from 5 s (136 irreducible k-points) to 46 s (2,926 irreducible k-points) on 4 vCPUs (AMD EPYC), summing to 65 s.", "BoltzTraP2, band interpolation and Boltzmann transport (20 atoms, 16 bands, 8,365 irreducible k-points): 2.5 min on 32 vCPUs (AMD EPYC).", "Together these used 20 vCPU-hours."]}}